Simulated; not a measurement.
{"formula": "DyNiBi", "space_group": "F-43m", "property": "point defect", "of": {"defect": "interstitial H"}, "method": {"name": "r²SCAN supercell at one k-point, searched from several starting structures in PBEsol, corrected for its size, and set against HSE06's band edges", "program": "VASP 6.6.1, with our DFT code for the band edges and the permittivity, and pydefect 0.10.1 for the correction", "known_error": "Hydrogen's levels were 0.07 eV from measured ones on average in eight semiconductors; formation energies were 0.5 eV off for Schottky and Frenkel pairs, nearly all in halides, and a like calculation of neutral oxygen vacancies was 0.8 eV off."}, "notes": ["Charges from +1 to −1 were calculated, in a supercell of 48 atoms whose images lie 11.1 Å apart. There, at one mean-value k-point, away from Γ, VASP relaxed eleven defect structures with PBEsol, and then, with r²SCAN, the best at each charge that the defect held. A relaxation stops, often at its first step in the second functional, once it is predicted to gain under 4 meV more in the first or 8 meV in the second, and that gain is counted. One that runs out of steps may have up to 50 meV left. The size correction (after Kumagai and Oba) uses a static permittivity of 23.", "H₂ is taken as no richer than at 1000 K and 1 bar, and all else is at 0 K.", "The remaining notes are on the crystal's structure and ground state.", "Dy is calculated as trivalent, with its 4f electrons held in the core, so their moment and levels are left out. Its PAW file is pslibrary's, regenerated with an added f projector that was set by agreement with VASP.", "Without spin–orbit coupling, the gap in r²SCAN of a compound of Pb, Bi or Po can be far wider than the real one, as it is in PbTe and Bi₂Te₃.", "The ground state's values with spin–orbit coupling are our DFT code's without it, plus the changes that VASP finds in r²SCAN, since our DFT code can't add it with our PAW files that hold 4f electrons in the core."], "caution": "Some of these results are doubtful; see the notes after them.", "structure": {"cell": {"a": 6.428}, "sites": [["Dy", "4a", 0, 0, 0], ["Ni", "4c", 0.25, 0.25, 0.25], ["Bi", "4b", 0.5, 0.5, 0.5]], "relaxed_in": "r²SCAN", "starting_structure": "a calculated one from the Materials Project"}, "values": {"host_band_gap_eV": 0.31, "stable_charges": [1, -1], "further_charges_may_be_stable": true, "transition_levels": [{"charges": "+1/-1", "above_valence_band_eV": 0.26, "below_conduction_band_eV": 0.04}], "formation_energy_with_fermi_level_at_valence_band_top_eV": {"+1": 1.21, "-1": 1.74}, "formation_energy_with_fermi_level_in_mid_gap_eV": 1.37, "growth_for_these_energies": {"favours_the_defect": "most", "chemical_potentials_from_elements_at_0_K_eV": {"H": -0.71}, "in_equilibrium_with": ["H₂ gas at 1000 K and 1 bar"]}}, "ground_state": {"method": "r²SCAN", "program": "our DFT code", "energy_above_hull_meV_per_atom": 0, "magnetic_order_without_4f_moments": "none"}, "notes_on_the_results": {"notes": ["Aligned by the mean electrostatic potential, HSE06's valence-band top lies 0.09 eV below r²SCAN's, and its conduction-band bottom 0.08 eV below r²SCAN's, whose gap is 0.30 eV with the supercell's settings. These values leave out spin–orbit coupling, which narrows the ground state's gap by 0.06 eV. The 4f electrons of Dy are held in the core, so any band edge, level or trapping that they would bring is left out. Unless it is said below, a deep level stays put while those edges move, so its depth changes by that edge's shift.", "The level (+1/−1) takes more than one electron at once, but there the charge 0 lies 0.03 eV higher by a hydrogen-like estimate, so near that a negative U isn't shown.", "At a charge of +1, it has 1 Ni at 1.51 Å. At a charge of −1, it has 4 Dy at 2.55 to 2.60 Å and 4 Bi at 2.88 to 2.91 Å.", "The level (+1/−1) lies so near the conduction-band bottom that the charge −1 may not be stable. Only its likeliest places were calculated, so a lower one may have been missed. Only the nearest neighbours are listed, so longer bonds may be left out.", "The remaining notes are on the crystal's structure and ground state.", "The ground state's band edges weren't searched for again with spin–orbit coupling, so its gap with that may be too wide."]}, "run_times": {"this_property": ["Our DFT code, r²SCAN single point (3 atoms, 5×5×5 k-mesh): 4 s on 4 vCPUs (AMD EPYC).", "Our DFT code, HSE06 single point (3 atoms, 6×6×6 k-mesh): 25 s on 16 vCPUs (AMD EPYC).", "Our DFT code, r²SCAN single point with band energies (3 atoms, 7×7×7 k-mesh, bands at 4 k-points): 6 s on 4 vCPUs (AMD EPYC).", "Our DFT code, r²SCAN DFPT Γ-point phonons, permittivity and Born charges with their ground state (3 atoms, 7×7×7 k-mesh, 10×10×10 non-uniform k-mesh for the field's response in a reduced basis): 2.0 min on 4 vCPUs (AMD EPYC).", "pydefect, finite-size charge corrections, 11 runs: 2 to 3 s each on 4 vCPUs (AMD EPYC), summing to 27 s.", "Its runs, timed or not, include those on the perfect crystal, and any on an element, but not those behind its hull of competing phases."]}}